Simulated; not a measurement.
{"formula": "CaMgCo2Ge2", "space_group": "P-3m1", "property": "electric field gradients and quadrupole couplings", "method": {"name": "r²SCAN", "program": "dft", "known_error": "In our tests on 74 crystals, none a known magnet or with a U, 83 quadrupole couplings lay typically 10% from the measured ones, but small ones can be far off, and in four salts with nearly degenerate d orbitals Fe's Mössbauer splittings were mostly 1.6 to 3 times too large."}, "notes": ["The gradients are for atoms at rest. Vzz is the tensor's principal value of largest size. A coupling is the size of eQVzz/h, for the isotope's tabulated quadrupole moment Q (Stone, IAEA, INDC(NDS)-0833, 2021).", "The gradients are those of the magnetic state, whose order, uneven filling of the orbitals or slight distortion can give a site a gradient or an asymmetry that the structure's symmetry forbids. Where it makes a site's atoms differ, the largest is given. An NQR line leaves out the hyperfine field of that order, which would split it.", "The remaining notes are on the crystal's structure and ground state.", "r²SCAN puts the magnetic metals Cr, Fe and Co too low in energy beside many of their compounds, so one that has been made can seem unstable, most of all where that element is among its competing phases.", "r²SCAN can give a metal moments that are too large, or that the real one lacks, and can choose the wrong order."], "caution": "Some of these results are doubtful; see the notes after them.", "structure": {"cell": {"a": 4.138, "c": 6.939}, "sites": [["Ca", "1a", 0, 0, 0], ["Mg", "1b", 0, 0, 0.5], ["Co", "2d", "1/3", "2/3", 0.361], ["Ge", "2d", "1/3", "2/3", 0.7133]], "relaxed_in": "r²SCAN", "starting_structure": "a calculated one from the Alexandria database"}, "values": {"sites": {"Ca": {"Vzz_1e21_V_per_m2": -1.06, "asymmetry": 0.21, "isotope": "43Ca", "quadrupole_coupling_size_MHz": 1.04, "highest_NQR_line_MHz": 0.223}, "Mg": {"Vzz_1e21_V_per_m2": 1.66, "asymmetry": 0.19, "isotope": "25Mg", "quadrupole_coupling_size_MHz": 7.97, "highest_NQR_line_MHz": 2.37}, "Co": {"Vzz_1e21_V_per_m2": 3.59, "asymmetry": 0.43, "Vzz_axis": "towards a neighbouring Ge", "isotope": "59Co", "quadrupole_coupling_size_MHz": 36.5, "highest_NQR_line_MHz": 7.67}, "Ge": {"Vzz_1e21_V_per_m2": 2.82, "asymmetry": 0.28, "isotope": "73Ge", "quadrupole_coupling_size_MHz": 13.3, "highest_NQR_line_MHz": 2.21}}}, "ground_state": {"method": "r²SCAN", "program": "dft", "energy_above_hull_meV_per_atom": 81, "magnetic_order": "antiferromagnetic"}, "notes_on_the_results": {"notes": ["By Löwdin's projections, Co's d orbitals hold 7.97 electrons, and dxy + dx²−y² − (dxz + dyz)/2 − dz² is +0.13, with z along the axis of Vzz. These counts move charge from anions to cations, so they compare only between sites with like neighbours, and to about 0.03 electron. A positive imbalance makes Vzz more positive, but uneven p orbitals, which aren't counted, often outweigh it.", "At Ca, Mg and Ge, a coarser mesh of k-points may change the gradient by up to a quarter, or by 0.04 × 10²¹ V/m² where it is small.", "The remaining notes are on the crystal's structure and ground state.", "In its magnetic order, a distortion strains the crystal by up to 0.7% and shifts atoms by up to 0.02 Å, which is averaged out in the structure that is given."]}, "run_times": {"this_property": ["r²SCAN single point with electric field gradients, 2 runs (12 atoms, spin-polarised): 42 s (432 k-points) and 86 s (1,024 k-points) on 16 vCPUs (AMD EPYC).", "r²SCAN single point (12 atoms, 576 k-points, spin-polarised): 65 s on 16 vCPUs (AMD EPYC).", "Together these used 51 vCPU-minutes."]}}